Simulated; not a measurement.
{"fragment": "CH3", "formula": "CH3", "covered_by": "(MeCp)*, 3 in the cell, or 1.6 a nm²", "abbreviations": {"MeCp": "methylcyclopentadienyl, C6H7"}, "face": "Ir(211)", "about": "Part of a network of reactions for the thermal atomic layer deposition of Ir on itself. The slab was cut from the crystal at rev-vdW-DF2's lattice (a = 3.859 Å), and is 8.5 Å thick, with its lowest 50% of atoms held. It has (111) terraces three atoms wide, between (100) steps. In rev-vdW-DF2's tests of this slab with Cl, CO and an adatom, a finer k-mesh than the energies' moved an energy of adsorption by up to 0.008 eV (0.4%), a wider cell (where the site was the same) by 0.009 eV (0.5%), and more held layers by 0.02 eV (1.2%), where the percentages are of those energies' mean size.", "method": "Plane-wave PAW DFT in our DFT code. rev-vdW-DF2 made the structures and vibrations, from starts that learned potentials proposed, and r²SCAN+rVV10, optB88-vdW and RPBE are single points on those structures. optB88-vdW is close kin to rev-vdW-DF2, so their agreement shows little. RPBE has no dispersion, so it binds large fragments too weakly, to the slab and to each other. A star marks what is adsorbed. Energies are electronic, with no zero-point energy unless they say so. PET-MAD ran with D3 dispersion. The slab is Ir120, with its lowest 60 atoms held, in a cell of 1.82 nm² by 25 Å, with a dipole correction. Its k-mesh is 2×2 shifted for structures and 2×2 shifted for energies, which are extrapolated from a Gaussian smearing of 0.2 eV. Each energy had a search for lower electronic states. rev-vdW-DF2's also tested for a magnet, and the other methods have spin only where it found one. In a bond or a structure the slab's atoms are marked (s) and the layer's (l), and z is from the slab's highest atom under the layer alone. Atoms count as bonded within 1.22 times the sum of their covalent radii plus 0.1 Å, and hollows of different stacking aren't told apart. Wavenumbers are with the slab held still, so by the reduced mass the stretch of a bond to one of its atoms is too low, by up to about half where that atom is much the lighter. The layer is held still too, so the stretch of a heavy atom's bond to one of its light atoms can be several times too low. The layer's copies are spectators, and whatever the equation names is added to them. Every structure has that same count, which stay whole on the slab but are arranged anew, and its energy is taken against the layer alone, as its own search arranged it, which needn't be the lowest way. What is added can squeeze the spectators into the rest of a small cell, which can cost more than on a wide face at this coverage. Only a metal atom that is added, bare or in a complex, may bond to spectators, and not if one of its ligands is their like. Any other bond to one counts as another species, and so as another step. Whether such a layer would form, or last at a process's temperature, isn't tested here.", "the_layer_alone_in_rev-vdW-DF2": {"copies_by_their_bonds": {"C to 1 Ir (×5)": 2, "C to 1 Ir (×4)": 1}}, "known_errors": ["Against 9 binding energies of H, O and small molecules on Ru, Rh and Ir, derived from measurements, the mean absolute error was 0.33 eV (29% of the mean size) in rev-vdW-DF2, 0.49 (43%) in r²SCAN+rVV10, 0.33 (29%) in optB88-vdW and 0.29 (25%) in RPBE. In rev-vdW-DF2, all of them were too strong. RPBE's error is mostly that of NH₃ and two alkanes, which it binds too weakly or not at all. In rev-vdW-DF2, 7 differences between them of over 0.2 eV (0.61 on average) were 25% off, and 100% had the right sign. So rev-vdW-DF2 missed our pass mark (0.2 eV and 25%, with differences under 50% off and 85% right in sign). Trends between faces are barely tested. No measured case had a halogen, a precursor or a large ligand, or was on Mo or a compound.", "That check is of clean faces. Among spectators only two values were checked, water's binding among O on Ru and CO's barrier to burning among O on Rh (with 0.44 of a layer, against the measured 0.5), and the mean absolute error was 0.18 eV (20% of the mean size) in rev-vdW-DF2, 0.33 (37%) in r²SCAN+rVV10, 0.18 (21%) in optB88-vdW and 0.27 (30%) in RPBE. These are too few for a pass.", "A lower arrangement may exist. A fragment that is no step's reactant has seldom had such a start.", "Of 161 random states and tops on covered faces, a search twice as long from another seed found one lower by over 0.1 eV for 29 (18%), by 1.12 eV at most, and only a higher one for 25. It found one for 1 of the 2 that had none.", "In 14 random cases with no spin in the narrower cells, VASP's r²SCAN+rVV10 gave the saddles' heights over their two ends within 0.008 eV of this program's on average (1.0% of their mean size), and 0.04 eV at worst."], "search": "The learned potential PET-MAD relaxed 66 starts, and then 32 changes to the lowest. Some were set aside, as it bonded to a spectator (7 starts); a spectator broke up (5 starts). Another learned potential relaxed the lowest again. DFT relaxed 4 of the proposed structures.", "reaction": "CH3(g) → CH3*", "its_energy_eV": {"covered": {"rev-vdW-DF2": -2.6, "r²SCAN+rVV10": -2.62, "optB88-vdW": -2.5, "RPBE": -2.03, "range": "0.59 eV, 24% of their mean size (0.12 eV without RPBE)", "signs": "agree"}, "clean": {"rev-vdW-DF2": -2.71, "r²SCAN+rVV10": -2.73, "optB88-vdW": -2.6, "RPBE": -2.18}}, "rise_from_the_clean_face_eV": {"rev-vdW-DF2": 0.11, "r²SCAN+rVV10": 0.11, "optB88-vdW": 0.1, "RPBE": 0.15, "range": "0.05 eV, 43% of their mean size (0.01 eV without RPBE)", "signs": "agree"}, "in_rev-vdW-DF2": {"bonded": "C to 2 Ir; H to 1 Ir", "bonded_on_the_clean_face": "C to 2 Ir; H to 1 Ir", "bonds_to_the_slab_Å": {"C1–Ir(s)": [2.1, 2.37], "H3–Ir(s)": [1.88]}, "own_bonds_Å": {"C1–H2": 1.1, "C1–H3": 1.19, "C1–H4": 1.1}, "bader_charge_e": -0.2, "bader_charges_e": {"C1": -0.25, "H2": 0.04, "H3": -0.02, "H4": 0.03}, "work_function_eV": {"the_layer_alone": 4.12, "with_it": 4.01}, "wavenumbers_cm-1": "96 213 296 469 658 730 1204 1288 1455 2105 2926 3005", "to_the_nearest_spectators_Å": ["C1–H(l) 3.06", "H2–H(l) 3.25", "H4–H(l) 3.69"], "structure_Å": "C1 0.00 0.00 1.67; H2 0.97 0.39 2.01; H3 0.15 -1.17 1.75; H4 -0.79 0.14 2.42; Ir(s) -0.63 1.02 -0.06; Ir(s) -0.05 -1.61 -0.07; H(l) 0.25 2.86 2.73; H(l) 2.73 3.12 1.91; H(l) -3.21 -2.63 2.73"}, "notes": ["Some of the clean face's values are from a cell of another width."], "run_times": ["a search for a fragment's layers with the learned potential PET-MAD (224 atoms): 5,634 s on 16 vCPUs (AMD EPYC).", "anneals by molecular dynamics, and relaxations with a learned potential, and not DFT (159 atoms): 67 s on one shared H100.", "relaxations with a learned potential, and not DFT, 2 runs (159 to 163 atoms): 1 to 3 s each on one shared H100.", "rev-vdW-DF2 relaxation of a slab in our DFT code, 8 runs (159 to 163 atoms): 431 to 934 s each on 16 vCPUs (AMD EPYC, Intel Xeon).", "rev-vdW-DF2 single point on a slab in our DFT code, with a search for lower electronic states, 5 runs (159 to 163 atoms): 77 to 574 s each on 16 vCPUs (AMD EPYC).", "a search for a fragment's poses with the learned potential PET-MAD (124 atoms): 151 s on 16 vCPUs (AMD EPYC).", "a search for a fragment's poses among spectators with the learned potential PET-MAD (163 atoms): 579 s on 16 vCPUs (AMD EPYC).", "r²SCAN+rVV10 single point on a slab in our DFT code, with a search for lower electronic states, 2 runs (159 to 163 atoms): 260 to 339 s each on 16 vCPUs (AMD EPYC).", "optB88-vdW single point on a slab in our DFT code, with a search for lower electronic states, 2 runs (159 to 163 atoms): 161 to 210 s each on 16 vCPUs (Intel Xeon).", "RPBE single point on a slab in our DFT code, with a search for lower electronic states, 2 runs (159 to 163 atoms): 74 to 82 s each on 16 vCPUs (AMD EPYC).", "rev-vdW-DF2 force constants of an adsorbate by finite differences in our DFT code (163 atoms): 1,268 s on 16 vCPUs (Intel Xeon)."]}